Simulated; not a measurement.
{"material": "amorphous Nb₀.₆Zr₀.₄O₁.₆₇N₀.₄₂ on 4H-SiC", "family": "amorphous insulators on GaN and silicon carbide", "design": {"channel": "4H-SiC", "host": "Nb", "guest": "Zr", "share": 0.4, "nitrogen": 0.2}, "what": "one periodic stack of amorphous Nb₀.₆Zr₀.₄O₁.₆₇N₀.₄₂ and 4H-SiC(0001), with two interfaces", "formula": "Nb18Zr12C120H24N14O60Si120", "method": "Quenched from the melt with the learned potential PET-MAD, and partly relaxed in r²SCAN with the channel's inner planes held. The barriers use this stack's line-up, HSE06 edges for the channel, and dielectric-dependent PBE0 edges for the vibrating glass. The channel is two mirrored halves, whose backs are capped with hydrogen and face each other across a gap.", "check_against_measurements": {"summary": "Barriers for holes were compared with 18 photoemission values from three groups, mostly of simple oxides on GaN. A change of insulator within one group's values was 0.63 eV off, against 1.03 eV for predicting no change, but among the metal oxides alone it was hardly better than predicting no change. Barriers for electrons failed the same check (1.6 eV off, no better than no change), and oxynitrides, the interface's own dipole and the other properties are unchecked.", "properties": {"barrier for holes": {"bar": "missed, with an error in a change of 0.63 eV, where 0.5 was allowed and predicting no change gives 1.03", "least_change_taken_as_resolved": "0.65 eV"}}, "failed": {"barrier for electrons": "an error in a change of 1.63 eV, against a bar of 0.50 and 1.60 for predicting no change"}}, "known_limit": "Against 12 measured cases on GaN and SiC, ten of this method's conduction edges were within about 0.8 eV, as often high as low. MgO's was about 3 eV too low, and that of an oxide of Al and Ti 1.5 eV too high. So a change in the barrier for electrons between insulators was no better than predicting none.", "caveats": ["By our own rule, a cell is partly crystallised if its cations' strongest Bragg peak is over half a perfect crystal's. Glassy ones have 0.15 to 0.4 of it, and some lie between.", "The hybrid's gaps of these glasses can miss those of real films by about 2 eV either way. Silica's is 9.9 eV against a measured 8.9 (Afanas'ev and Stesmans, 2000), and MgO's barriers on GaN are 2.3 eV for holes and 0.1 for electrons, against a measured 1.2 and 2.8 (Supardan and colleagues, 2019)."], "quench_ps": 14.1, "partly_crystallised": false, "strongest_bragg_peak_of_the_cations": 0.363, "barriers_ev": {"electrons": -0.499, "holes": 1.187}, "r2scan_gap_at_one_k_point_ev": 1.508, "largest_force_left_ev_angstrom": 0.589, "structure_from_learned_potential": {"lattice_angstrom": [[9.228, 5.328, 0.0], [-9.228, 5.328, 0.0], [0.0, 0.0, 44.919]], "sites_fractional": [["Si", 0.9991, 0.5051, 0.6108], ["Si", 0.1678, 0.837, 0.6104], ["Si", 0.9996, 0.0029, 0.6078], ["Si", 0.1652, 0.3368, 0.6104], ["Si", 0.3357, 0.6749, 0.6124], ["Si", 0.333, 0.1739, 0.6121], ["Si", 0.4959, 0.5017, 0.6114], ["Si", 0.6625, 0.8408, 0.6092], ["Si", 0.4964, 0.003, 0.6088], ["Si", 0.6658, 0.3348, 0.6102], ["Si", 0.8344, 0.6688, 0.6087], ["Si", 0.8329, 0.172, 0.6092], ["C", 0.1676, 0.6692, 0.5968], ["C", 0.3314, 0.0068, 0.5967], ["C", 0.1674, 0.1711, 0.5961], ["C", 0.332, 0.5046, 0.5974], ["C", 0.4976, 0.8367, 0.5952], ["C", 0.4995, 0.3374, 0.597], ["C", 0.6647, 0.6707, 0.5977], ["C", 0.8315, 0.004, 0.5955], ["C", 0.666, 0.1689, 0.5958], ["C", 0.8321, 0.5017, 0.5958], ["C", 0.0002, 0.8359, 0.5954], ["C", 0.9997, 0.338, 0.5965], ["Si", 0.1671, 0.6669, 0.5546], ["Si", 0.3327, 0.0015, 0.5544], ["Si", 0.1675, 0.1677, 0.5541], ["Si", 0.3329, 0.501, 0.5547], ["Si", 0.4992, 0.8334, 0.5538], ["Si", 0.4996, 0.3338, 0.5545], ["Si", 0.6658, 0.6669, 0.5544], ["Si", 0.8326, 0.0007, 0.5536], ["Si", 0.6667, 0.167, 0.5539], ["Si", 0.8333, 0.5001, 0.554], ["Si", 0.0004, 0.8335, 0.5537], ["Si", 0.0002, 0.3345, 0.5542], ["C", 0.1667, 0.5, 0.5401], ["C", 0.3333, 0.8333, 0.5401], ["C", 0.1667, 1.0, 0.5401], ["C", 0.3333, 0.3333, 0.5401], ["C", 0.5, 0.6667, 0.5401], ["C", 0.5, 0.1667, 0.5401], ["C", 0.6667, 0.5, 0.5401], ["C", 0.8333, 0.8333, 0.5401], ["C", 0.6667, 1.0, 0.5401], ["C", 0.8333, 0.3333, 0.5401], ["C", 0.0, 0.6667, 0.5401], ["C", 0.0, 0.1667, 0.5401], ["Si", 0.1667, 0.5, 0.498], ["Si", 0.3333, 0.8333, 0.498], ["Si", 0.1667, 1.0, 0.498], ["Si", 0.3333, 0.3333, 0.498], ["Si", 0.5, 0.6667, 0.498], ["Si", 0.5, 0.1667, 0.498], ["Si", 0.6667, 0.5, 0.498], ["Si", 0.8333, 0.8333, 0.498], ["Si", 0.6667, 1.0, 0.498], ["Si", 0.8333, 0.3333, 0.498], ["Si", 0.0, 0.6667, 0.498], ["Si", 0.0, 0.1667, 0.498], ["C", 0.1667, 0.6667, 0.4839], ["C", 0.3333, 0.0, 0.4839], ["C", 0.1667, 0.1667, 0.4839], ["C", 0.3333, 0.5, 0.4839], ["C", 0.5, 0.8333, 0.4839], ["C", 0.5, 0.3333, 0.4839], ["C", 0.6667, 0.6667, 0.4839], ["C", 0.8333, 0.0, 0.4839], ["C", 0.6667, 0.1667, 0.4839], ["C", 0.8333, 0.5, 0.4839], ["C", 0.0, 0.8333, 0.4839], ["C", 0.0, 0.3333, 0.4839], ["Si", 0.1667, 0.6667, 0.4419], ["Si", 0.3333, 0.0, 0.4419], ["Si", 0.1667, 0.1667, 0.4419], ["Si", 0.3333, 0.5, 0.4419], ["Si", 0.5, 0.8333, 0.4419], ["Si", 0.5, 0.3333, 0.4419], ["Si", 0.6667, 0.6667, 0.4419], ["Si", 0.8333, 0.0, 0.4419], ["Si", 0.6667, 0.1667, 0.4419], ["Si", 0.8333, 0.5, 0.4419], ["Si", 0.0, 0.8333, 0.4419], ["Si", 0.0, 0.3333, 0.4419], ["C", 1.0, 0.5, 0.428], ["C", 0.1667, 0.8333, 0.428], ["C", 0.0, 0.0, 0.428], ["C", 0.1667, 0.3333, 0.428], ["C", 0.3333, 0.6667, 0.428], ["C", 0.3333, 0.1667, 0.428], ["C", 0.5, 0.5, 0.428], ["C", 0.6667, 0.8333, 0.428], ["C", 0.5, 1.0, 0.428], ["C", 0.6667, 0.3333, 0.428], ["C", 0.8333, 0.6667, 0.428], ["C", 0.8333, 0.1667, 0.428], ["Si", 1.0, 0.5, 0.3859], ["Si", 0.1667, 0.8333, 0.3859], ["Si", 0.0, 0.0, 0.3859], ["Si", 0.1667, 0.3333, 0.3859], ["Si", 0.3333, 0.6667, 0.3859], ["Si", 0.3333, 0.1667, 0.3859], ["Si", 0.5, 0.5, 0.3859], ["Si", 0.6667, 0.8333, 0.3859], ["Si", 0.5, 1.0, 0.3859], ["Si", 0.6667, 0.3333, 0.3859], ["Si", 0.8333, 0.6667, 0.3859], ["Si", 0.8333, 0.1667, 0.3859], ["C", 0.1667, 0.6667, 0.3718], ["C", 0.3333, 0.0, 0.3718], ["C", 0.1667, 0.1667, 0.3718], ["C", 0.3333, 0.5, 0.3718], ["C", 0.5, 0.8333, 0.3718], ["C", 0.5, 0.3333, 0.3718], ["C", 0.6667, 0.6667, 0.3718], ["C", 0.8333, 0.0, 0.3718], ["C", 0.6667, 0.1667, 0.3718], ["C", 0.8333, 0.5, 0.3718], ["C", 0.0, 0.8333, 0.3718], ["C", 0.0, 0.3333, 0.3718], ["H", 0.1667, 0.6667, 0.348], ["H", 0.3333, 0.0, 0.348], ["H", 0.1667, 0.1667, 0.348], ["H", 0.3333, 0.5, 0.348], ["H", 0.5, 0.8333, 0.348], ["H", 0.5, 0.3333, 0.348], ["H", 0.6667, 0.6667, 0.348], ["H", 0.8333, 0.0, 0.348], ["H", 0.6667, 0.1667, 0.348], ["H", 0.8333, 0.5, 0.348], ["H", 0.0, 0.8333, 0.348], ["H", 0.0, 0.3333, 0.348], ["Si", 0.0013, 0.4987, 0.9976], ["Si", 0.1684, 0.8349, 0.0022], ["Si", 0.0015, 0.998, 0.0008], ["Si", 0.1652, 0.3281, 0.9989], ["Si", 0.3354, 0.6677, 0.9998], ["Si", 0.3368, 0.1713, 0.9989], ["Si", 0.5061, 0.5018, 0.0005], ["Si", 0.6672, 0.8328, 0.001], ["Si", 0.5044, 0.0005, 0.9985], ["Si", 0.6648, 0.3288, 0.998], ["Si", 0.8371, 0.6701, 0.0011], ["Si", 0.8355, 0.1657, 0.9993], ["C", 0.1664, 0.6649, 0.0135], ["C", 0.3377, 0.0031, 0.0131], ["C", 0.1681, 0.165, 0.014], ["C", 0.3345, 0.4982, 0.0124], ["C", 0.501, 0.8338, 0.0142], ["C", 0.5032, 0.3344, 0.014], ["C", 0.6689, 0.6674, 0.0151], ["C", 0.8351, 0.9996, 0.014], ["C", 0.6691, 0.1667, 0.0134], ["C", 0.8338, 0.4982, 0.012], ["C", 0.0022, 0.8341, 0.0156], ["C", 0.0015, 0.3339, 0.0131], ["Si", 0.1661, 0.6657, 0.0558], ["Si", 0.3347, 0.0012, 0.0556], ["Si", 0.1671, 0.1665, 0.0559], ["Si", 0.3334, 0.4994, 0.0554], ["Si", 0.5001, 0.8338, 0.056], ["Si", 0.5008, 0.3334, 0.0558], ["Si", 0.6668, 0.6666, 0.0565], ["Si", 0.8336, 0.0002, 0.056], ["Si", 0.667, 0.1668, 0.0555], ["Si", 0.8333, 0.499, 0.0552], ["Si", 0.0002, 0.8337, 0.0568], ["Si", 0.0001, 0.3337, 0.0555], ["C", 0.1667, 0.5, 0.0699], ["C", 0.3333, 0.8333, 0.0699], ["C", 0.1667, 1.0, 0.0699], ["C", 0.3333, 0.3333, 0.0699], ["C", 0.5, 0.6667, 0.0699], ["C", 0.5, 0.1667, 0.0699], ["C", 0.6667, 0.5, 0.0699], ["C", 0.8333, 0.8333, 0.0699], ["C", 0.6667, 1.0, 0.0699], ["C", 0.8333, 0.3333, 0.0699], ["C", 0.0, 0.6667, 0.0699], ["C", 0.0, 0.1667, 0.0699], ["Si", 0.1667, 0.5, 0.1121], ["Si", 0.3333, 0.8333, 0.1121], ["Si", 0.1667, 1.0, 0.1121], ["Si", 0.3333, 0.3333, 0.1121], ["Si", 0.5, 0.6667, 0.1121], ["Si", 0.5, 0.1667, 0.1121], ["Si", 0.6667, 0.5, 0.1121], ["Si", 0.8333, 0.8333, 0.1121], ["Si", 0.6667, 1.0, 0.1121], ["Si", 0.8333, 0.3333, 0.1121], ["Si", 0.0, 0.6667, 0.1121], ["Si", 0.0, 0.1667, 0.1121], ["C", 0.1667, 0.6667, 0.1261], ["C", 0.3333, 0.0, 0.1261], ["C", 0.1667, 0.1667, 0.1261], ["C", 0.3333, 0.5, 0.1261], ["C", 0.5, 0.8333, 0.1261], ["C", 0.5, 0.3333, 0.1261], ["C", 0.6667, 0.6667, 0.1261], ["C", 0.8333, 0.0, 0.1261], ["C", 0.6667, 0.1667, 0.1261], ["C", 0.8333, 0.5, 0.1261], ["C", 0.0, 0.8333, 0.1261], ["C", 0.0, 0.3333, 0.1261], ["Si", 0.1667, 0.6667, 0.1682], ["Si", 0.3333, 0.0, 0.1682], ["Si", 0.1667, 0.1667, 0.1682], ["Si", 0.3333, 0.5, 0.1682], ["Si", 0.5, 0.8333, 0.1682], ["Si", 0.5, 0.3333, 0.1682], ["Si", 0.6667, 0.6667, 0.1682], ["Si", 0.8333, 0.0, 0.1682], ["Si", 0.6667, 0.1667, 0.1682], ["Si", 0.8333, 0.5, 0.1682], ["Si", 0.0, 0.8333, 0.1682], ["Si", 0.0, 0.3333, 0.1682], ["C", 1.0, 0.5, 0.1821], ["C", 0.1667, 0.8333, 0.1821], ["C", 0.0, 0.0, 0.1821], ["C", 0.1667, 0.3333, 0.1821], ["C", 0.3333, 0.6667, 0.1821], ["C", 0.3333, 0.1667, 0.1821], ["C", 0.5, 0.5, 0.1821], ["C", 0.6667, 0.8333, 0.1821], ["C", 0.5, 1.0, 0.1821], ["C", 0.6667, 0.3333, 0.1821], ["C", 0.8333, 0.6667, 0.1821], ["C", 0.8333, 0.1667, 0.1821], ["Si", 1.0, 0.5, 0.2242], ["Si", 0.1667, 0.8333, 0.2242], ["Si", 0.0, 0.0, 0.2242], ["Si", 0.1667, 0.3333, 0.2242], ["Si", 0.3333, 0.6667, 0.2242], ["Si", 0.3333, 0.1667, 0.2242], ["Si", 0.5, 0.5, 0.2242], ["Si", 0.6667, 0.8333, 0.2242], ["Si", 0.5, 1.0, 0.2242], ["Si", 0.6667, 0.3333, 0.2242], ["Si", 0.8333, 0.6667, 0.2242], ["Si", 0.8333, 0.1667, 0.2242], ["C", 0.1667, 0.6667, 0.2383], ["C", 0.3333, 0.0, 0.2383], ["C", 0.1667, 0.1667, 0.2383], ["C", 0.3333, 0.5, 0.2383], ["C", 0.5, 0.8333, 0.2383], ["C", 0.5, 0.3333, 0.2383], ["C", 0.6667, 0.6667, 0.2383], ["C", 0.8333, 0.0, 0.2383], ["C", 0.6667, 0.1667, 0.2383], ["C", 0.8333, 0.5, 0.2383], ["C", 0.0, 0.8333, 0.2383], ["C", 0.0, 0.3333, 0.2383], ["H", 0.1667, 0.6667, 0.2621], ["H", 0.3333, 0.0, 0.2621], ["H", 0.1667, 0.1667, 0.2621], ["H", 0.3333, 0.5, 0.2621], ["H", 0.5, 0.8333, 0.2621], ["H", 0.5, 0.3333, 0.2621], ["H", 0.6667, 0.6667, 0.2621], ["H", 0.8333, 0.0, 0.2621], ["H", 0.6667, 0.1667, 0.2621], ["H", 0.8333, 0.5, 0.2621], ["H", 0.0, 0.8333, 0.2621], ["H", 0.0, 0.3333, 0.2621], ["N", 0.4071, 0.6931, 0.7906], ["N", 0.2363, 0.6727, 0.8369], ["Nb", 0.2082, 0.9396, 0.7819], ["Nb", 0.4189, 0.8379, 0.8219], ["O", 0.5343, 0.5742, 0.7579], ["Nb", 0.1536, 0.5451, 0.8], ["O", 0.0029, 0.9916, 0.9638], ["O", 0.1249, 0.0381, 0.9135], ["N", 0.0221, 0.8419, 0.8015], ["O", 0.1458, 0.3011, 0.9632], ["O", 0.4417, 0.4134, 0.8134], ["O", 0.2327, 0.3986, 0.8571], ["O", 0.6486, 0.6701, 0.6974], ["O", 0.8464, 0.1854, 0.647], ["Zr", 0.7563, 0.2733, 0.6802], ["O", 0.0017, 0.4943, 0.9604], ["O", 0.6598, 0.8554, 0.6467], ["N", 0.0263, 0.1441, 0.752], ["O", 0.4498, 0.7726, 0.7188], ["O", 0.9768, 0.6638, 0.9179], ["Zr", 0.2313, 0.2616, 0.8214], ["Nb", 0.9799, 0.4655, 0.9178], ["O", 0.5335, 0.7308, 0.911], ["Nb", 0.3485, 0.5324, 0.8837], ["Nb", 0.684, 0.1296, 0.9345], ["O", 0.592, 0.9329, 0.8435], ["N", 0.9636, 0.4782, 0.8125], ["O", 0.1243, 0.6978, 0.7781], ["Nb", 0.0404, 0.8486, 0.9355], ["O", 0.3244, 0.4637, 0.7143], ["Zr", 0.4923, 0.337, 0.9327], ["O", 0.3497, 0.1983, 0.9629], ["O", 0.869, 0.9975, 0.6979], ["O", 0.0513, 0.3426, 0.9111], ["O", 0.6692, 0.3221, 0.6461], ["Zr", 0.8015, 0.8085, 0.6722], ["Zr", 0.9831, 0.9502, 0.7322], ["O", 0.169, 0.9504, 0.7422], ["O", 0.6609, 0.8181, 0.9646], ["O", 0.3359, 0.6788, 0.9639], ["Zr", 0.5072, 0.8736, 0.675], ["O", 0.5533, 0.9836, 0.904], ["Nb", 0.1632, 0.7164, 0.8728], ["Nb", 0.3703, 0.3491, 0.6785], ["O", 0.9689, 0.8138, 0.6944], ["N", 0.9514, 0.3168, 0.7098], ["Nb", 0.9936, 0.153, 0.6696], ["O", 0.7315, 0.8224, 0.8001], ["Nb", 0.9569, 0.5002, 0.729], ["O", 0.0028, 0.0918, 0.8231], ["O", 0.2603, 0.1229, 0.7936], ["O", 0.8139, 0.0621, 0.9082], ["Zr", 0.6657, 0.893, 0.8824], ["Zr", 0.0113, 0.1565, 0.9333], ["Nb", 0.3913, 0.6204, 0.7442], ["O", 0.6687, 0.5367, 0.9093], ["Zr", 0.6957, 0.5691, 0.7301], ["N", 0.8285, 0.5179, 0.7598], ["Nb", 0.1078, 0.3091, 0.7311], ["N", 0.2379, 0.6274, 0.9007], ["O", 0.1589, 0.8405, 0.9659], ["N", 0.8166, 0.4814, 0.7014], ["O", 0.3376, 0.2008, 0.6489], ["O", 0.1569, 0.3242, 0.6471], ["O", 0.1648, 0.3764, 0.7977], ["N", 0.5172, 0.0002, 0.9601], ["O", 0.4911, 0.997, 0.6447], ["O", 0.1716, 0.5079, 0.7513], ["Nb", 0.9173, 0.6127, 0.7969], ["O", 0.6476, 0.3097, 0.9612], ["O", 0.8027, 0.835, 0.8611], ["O", 0.248, 0.1483, 0.857], ["O", 0.4988, 0.6497, 0.8535], ["O", 0.8255, 0.7684, 0.7463], ["O", 0.5326, 0.5119, 0.9636], ["O", 0.7876, 0.3249, 0.9137], ["O", 0.1613, 0.2086, 0.6973], ["O", 0.9865, 0.5097, 0.6473], ["O", 0.0502, 0.8237, 0.8685], ["O", 0.3276, 0.9253, 0.858], ["Nb", 0.8972, 0.8967, 0.8226], ["Zr", 0.8454, 0.6634, 0.8775], ["N", 0.8371, 0.1558, 0.9609], ["O", 0.6258, 0.0768, 0.694], ["O", 0.843, 0.6726, 0.6455], ["O", 0.5057, 0.3629, 0.7033], ["Zr", 0.5472, 0.6201, 0.8095], ["Nb", 0.0219, 0.6837, 0.6719], ["Nb", 0.6957, 0.6883, 0.9399], ["O", 0.3748, 0.4118, 0.9097], ["O", 0.3923, 0.9535, 0.795], ["O", 0.2371, 0.8685, 0.9122], ["N", 0.8457, 0.6973, 0.9633], ["Nb", 0.2789, 0.0426, 0.8839], ["O", 0.4484, 0.1805, 0.9025], ["O", 0.4796, 0.4904, 0.6483], ["O", 0.7931, 0.6214, 0.8303], ["Zr", 0.3939, 0.816, 0.9301], ["O", 0.968, 0.5441, 0.8734], ["O", 0.1081, 0.6603, 0.7078], ["N", 0.9835, 0.0101, 0.6456], ["N", 0.158, 0.8199, 0.648], ["O", 0.8492, 0.8149, 0.9132], ["O", 0.3612, 0.701, 0.6484]]}, "structure_after_r2scan": {"lattice_angstrom": [[9.228, 5.328, 0.0], [-9.228, 5.328, 0.0], [0.0, 0.0, 44.919]], "sites_fractional": [["Si", 0.9999, 0.5013, 0.6101], ["Si", 0.1674, 0.8327, 0.6104], ["Si", 0.9989, 0.9983, 0.6075], ["Si", 0.1646, 0.3315, 0.6105], ["Si", 0.3353, 0.6706, 0.612], ["Si", 0.3331, 0.1685, 0.6113], ["Si", 0.4957, 0.497, 0.6114], ["Si", 0.6627, 0.8364, 0.6097], ["Si", 0.4967, 0.9992, 0.609], ["Si", 0.6663, 0.3311, 0.6101], ["Si", 0.835, 0.6648, 0.6089], ["Si", 0.8329, 0.1678, 0.609], ["C", 0.168, 0.6662, 0.5964], ["C", 0.3317, 0.0023, 0.5965], ["C", 0.1671, 0.167, 0.5959], ["C", 0.3316, 0.5003, 0.5976], ["C", 0.4986, 0.8336, 0.5954], ["C", 0.5001, 0.3339, 0.5968], ["C", 0.6649, 0.6669, 0.598], ["C", 0.8308, 0.0001, 0.5956], ["C", 0.6661, 0.1654, 0.5958], ["C", 0.8322, 0.4983, 0.5957], ["C", 1.0, 0.8321, 0.5953], ["C", 0.9999, 0.3341, 0.5964], ["Si", 0.1673, 0.6664, 0.5545], ["Si", 0.3326, 0.0005, 0.5543], ["Si", 0.1673, 0.1669, 0.554], ["Si", 0.3327, 0.5001, 0.5548], ["Si", 0.4995, 0.833, 0.5539], ["Si", 0.4998, 0.3333, 0.5545], ["Si", 0.6658, 0.6664, 0.5546], ["Si", 0.8322, 1.0, 0.5537], ["Si", 0.6667, 0.1663, 0.5539], ["Si", 0.8332, 0.4996, 0.554], ["Si", 0.0005, 0.8329, 0.5537], ["Si", 0.0003, 0.3338, 0.5541], ["C", 0.1667, 0.5, 0.5401], ["C", 0.3333, 0.8333, 0.5401], ["C", 0.1667, 1.0, 0.5401], ["C", 0.3333, 0.3333, 0.5401], ["C", 0.5, 0.6667, 0.5401], ["C", 0.5, 0.1667, 0.5401], ["C", 0.6667, 0.5, 0.5401], ["C", 0.8333, 0.8333, 0.5401], ["C", 0.6667, 1.0, 0.5401], ["C", 0.8333, 0.3333, 0.5401], ["C", 0.0, 0.6667, 0.5401], ["C", 0.0, 0.1667, 0.5401], ["Si", 0.1667, 0.5, 0.498], ["Si", 0.3333, 0.8333, 0.498], ["Si", 0.1667, 1.0, 0.498], ["Si", 0.3333, 0.3333, 0.498], ["Si", 0.5, 0.6667, 0.498], ["Si", 0.5, 0.1667, 0.498], ["Si", 0.6667, 0.5, 0.498], ["Si", 0.8333, 0.8333, 0.498], ["Si", 0.6667, 1.0, 0.498], ["Si", 0.8333, 0.3333, 0.498], ["Si", 0.0, 0.6667, 0.498], ["Si", 0.0, 0.1667, 0.498], ["C", 0.1667, 0.6667, 0.4839], ["C", 0.3333, 0.0, 0.4839], ["C", 0.1667, 0.1667, 0.4839], ["C", 0.3333, 0.5, 0.4839], ["C", 0.5, 0.8333, 0.4839], ["C", 0.5, 0.3333, 0.4839], ["C", 0.6667, 0.6667, 0.4839], ["C", 0.8333, 0.0, 0.4839], ["C", 0.6667, 0.1667, 0.4839], ["C", 0.8333, 0.5, 0.4839], ["C", 0.0, 0.8333, 0.4839], ["C", 0.0, 0.3333, 0.4839], ["Si", 0.1667, 0.6667, 0.4419], ["Si", 0.3333, 0.0, 0.4419], ["Si", 0.1667, 0.1667, 0.4419], ["Si", 0.3333, 0.5, 0.4419], ["Si", 0.5, 0.8333, 0.4419], ["Si", 0.5, 0.3333, 0.4419], ["Si", 0.6667, 0.6667, 0.4419], ["Si", 0.8333, 0.0, 0.4419], ["Si", 0.6667, 0.1667, 0.4419], ["Si", 0.8333, 0.5, 0.4419], ["Si", 0.0, 0.8333, 0.4419], ["Si", 0.0, 0.3333, 0.4419], ["C", 1.0, 0.5, 0.428], ["C", 0.1667, 0.8333, 0.428], ["C", 0.0, 0.0, 0.428], ["C", 0.1667, 0.3333, 0.428], ["C", 0.3333, 0.6667, 0.428], ["C", 0.3333, 0.1667, 0.428], ["C", 0.5, 0.5, 0.428], ["C", 0.6667, 0.8333, 0.428], ["C", 0.5, 1.0, 0.428], ["C", 0.6667, 0.3333, 0.428], ["C", 0.8333, 0.6667, 0.428], ["C", 0.8333, 0.1667, 0.428], ["Si", 1.0, 0.5, 0.3859], ["Si", 0.1667, 0.8333, 0.3859], ["Si", 0.0, 0.0, 0.3859], ["Si", 0.1667, 0.3333, 0.3859], ["Si", 0.3333, 0.6667, 0.3859], ["Si", 0.3333, 0.1667, 0.3859], ["Si", 0.5, 0.5, 0.3859], ["Si", 0.6667, 0.8333, 0.3859], ["Si", 0.5, 1.0, 0.3859], ["Si", 0.6667, 0.3333, 0.3859], ["Si", 0.8333, 0.6667, 0.3859], ["Si", 0.8333, 0.1667, 0.3859], ["C", 0.1667, 0.6667, 0.3718], ["C", 0.3333, 0.0, 0.3718], ["C", 0.1667, 0.1667, 0.3718], ["C", 0.3333, 0.5, 0.3718], ["C", 0.5, 0.8333, 0.3718], ["C", 0.5, 0.3333, 0.3718], ["C", 0.6667, 0.6667, 0.3718], ["C", 0.8333, 0.0, 0.3718], ["C", 0.6667, 0.1667, 0.3718], ["C", 0.8333, 0.5, 0.3718], ["C", 0.0, 0.8333, 0.3718], ["C", 0.0, 0.3333, 0.3718], ["H", 0.1667, 0.6667, 0.348], ["H", 0.3333, 0.0, 0.348], ["H", 0.1667, 0.1667, 0.348], ["H", 0.3333, 0.5, 0.348], ["H", 0.5, 0.8333, 0.348], ["H", 0.5, 0.3333, 0.348], ["H", 0.6667, 0.6667, 0.348], ["H", 0.8333, 0.0, 0.348], ["H", 0.6667, 0.1667, 0.348], ["H", 0.8333, 0.5, 0.348], ["H", 0.0, 0.8333, 0.348], ["H", 0.0, 0.3333, 0.348], ["Si", 0.0006, 0.4986, 0.998], ["Si", 0.1667, 0.8345, 0.0029], ["Si", 0.0004, 0.9979, 0.0012], ["Si", 0.1642, 0.3288, 0.9993], ["Si", 0.3339, 0.6685, 0.9995], ["Si", 0.3347, 0.1707, 0.9991], ["Si", 0.5036, 0.5007, 0.0007], ["Si", 0.6645, 0.8318, 0.0013], ["Si", 0.5017, 0.9998, 0.999], ["Si", 0.6635, 0.3277, 0.9981], ["Si", 0.8355, 0.6708, 0.0013], ["Si", 0.8344, 0.1648, 0.9995], ["C", 0.1656, 0.665, 0.0136], ["C", 0.3358, 0.003, 0.0133], ["C", 0.167, 0.1654, 0.0142], ["C", 0.3335, 0.4991, 0.0122], ["C", 0.4991, 0.8332, 0.0143], ["C", 0.5019, 0.3338, 0.0138], ["C", 0.6667, 0.6666, 0.0151], ["C", 0.8333, 0.9984, 0.014], ["C", 0.668, 0.1662, 0.0136], ["C", 0.8325, 0.4982, 0.0117], ["C", 0.0009, 0.8339, 0.0159], ["C", 0.0002, 0.3336, 0.0133], ["Si", 0.1661, 0.6656, 0.0558], ["Si", 0.3344, 0.0012, 0.0558], ["Si", 0.1669, 0.1663, 0.056], ["Si", 0.3332, 0.4997, 0.0554], ["Si", 0.4997, 0.8335, 0.056], ["Si", 0.5005, 0.3333, 0.0558], ["Si", 0.6665, 0.6664, 0.0566], ["Si", 0.8332, 0.9999, 0.0561], ["Si", 0.6669, 0.1666, 0.0556], ["Si", 0.8329, 0.499, 0.0552], ["Si", 0.9999, 0.8336, 0.057], ["Si", 0.9997, 0.3334, 0.0555], ["C", 0.1667, 0.5, 0.0699], ["C", 0.3333, 0.8333, 0.0699], ["C", 0.1667, 1.0, 0.0699], ["C", 0.3333, 0.3333, 0.0699], ["C", 0.5, 0.6667, 0.0699], ["C", 0.5, 0.1667, 0.0699], ["C", 0.6667, 0.5, 0.0699], ["C", 0.8333, 0.8333, 0.0699], ["C", 0.6667, 1.0, 0.0699], ["C", 0.8333, 0.3333, 0.0699], ["C", 0.0, 0.6667, 0.0699], ["C", 0.0, 0.1667, 0.0699], ["Si", 0.1667, 0.5, 0.1121], ["Si", 0.3333, 0.8333, 0.1121], ["Si", 0.1667, 1.0, 0.1121], ["Si", 0.3333, 0.3333, 0.1121], ["Si", 0.5, 0.6667, 0.1121], ["Si", 0.5, 0.1667, 0.1121], ["Si", 0.6667, 0.5, 0.1121], ["Si", 0.8333, 0.8333, 0.1121], ["Si", 0.6667, 1.0, 0.1121], ["Si", 0.8333, 0.3333, 0.1121], ["Si", 0.0, 0.6667, 0.1121], ["Si", 0.0, 0.1667, 0.1121], ["C", 0.1667, 0.6667, 0.1261], ["C", 0.3333, 0.0, 0.1261], ["C", 0.1667, 0.1667, 0.1261], ["C", 0.3333, 0.5, 0.1261], ["C", 0.5, 0.8333, 0.1261], ["C", 0.5, 0.3333, 0.1261], ["C", 0.6667, 0.6667, 0.1261], ["C", 0.8333, 0.0, 0.1261], ["C", 0.6667, 0.1667, 0.1261], ["C", 0.8333, 0.5, 0.1261], ["C", 0.0, 0.8333, 0.1261], ["C", 0.0, 0.3333, 0.1261], ["Si", 0.1667, 0.6667, 0.1682], ["Si", 0.3333, 0.0, 0.1682], ["Si", 0.1667, 0.1667, 0.1682], ["Si", 0.3333, 0.5, 0.1682], ["Si", 0.5, 0.8333, 0.1682], ["Si", 0.5, 0.3333, 0.1682], ["Si", 0.6667, 0.6667, 0.1682], ["Si", 0.8333, 0.0, 0.1682], ["Si", 0.6667, 0.1667, 0.1682], ["Si", 0.8333, 0.5, 0.1682], ["Si", 0.0, 0.8333, 0.1682], ["Si", 0.0, 0.3333, 0.1682], ["C", 1.0, 0.5, 0.1821], ["C", 0.1667, 0.8333, 0.1821], ["C", 0.0, 0.0, 0.1821], ["C", 0.1667, 0.3333, 0.1821], ["C", 0.3333, 0.6667, 0.1821], ["C", 0.3333, 0.1667, 0.1821], ["C", 0.5, 0.5, 0.1821], ["C", 0.6667, 0.8333, 0.1821], ["C", 0.5, 1.0, 0.1821], ["C", 0.6667, 0.3333, 0.1821], ["C", 0.8333, 0.6667, 0.1821], ["C", 0.8333, 0.1667, 0.1821], ["Si", 1.0, 0.5, 0.2242], ["Si", 0.1667, 0.8333, 0.2242], ["Si", 0.0, 0.0, 0.2242], ["Si", 0.1667, 0.3333, 0.2242], ["Si", 0.3333, 0.6667, 0.2242], ["Si", 0.3333, 0.1667, 0.2242], ["Si", 0.5, 0.5, 0.2242], ["Si", 0.6667, 0.8333, 0.2242], ["Si", 0.5, 1.0, 0.2242], ["Si", 0.6667, 0.3333, 0.2242], ["Si", 0.8333, 0.6667, 0.2242], ["Si", 0.8333, 0.1667, 0.2242], ["C", 0.1667, 0.6667, 0.2383], ["C", 0.3333, 0.0, 0.2383], ["C", 0.1667, 0.1667, 0.2383], ["C", 0.3333, 0.5, 0.2383], ["C", 0.5, 0.8333, 0.2383], ["C", 0.5, 0.3333, 0.2383], ["C", 0.6667, 0.6667, 0.2383], ["C", 0.8333, 0.0, 0.2383], ["C", 0.6667, 0.1667, 0.2383], ["C", 0.8333, 0.5, 0.2383], ["C", 0.0, 0.8333, 0.2383], ["C", 0.0, 0.3333, 0.2383], ["H", 0.1667, 0.6667, 0.2621], ["H", 0.3333, 0.0, 0.2621], ["H", 0.1667, 0.1667, 0.2621], ["H", 0.3333, 0.5, 0.2621], ["H", 0.5, 0.8333, 0.2621], ["H", 0.5, 0.3333, 0.2621], ["H", 0.6667, 0.6667, 0.2621], ["H", 0.8333, 0.0, 0.2621], ["H", 0.6667, 0.1667, 0.2621], ["H", 0.8333, 0.5, 0.2621], ["H", 0.0, 0.8333, 0.2621], ["H", 0.0, 0.3333, 0.2621], ["N", 0.392, 0.6452, 0.7858], ["N", 0.2548, 0.6754, 0.8336], ["Nb", 0.2034, 0.9079, 0.7854], ["Nb", 0.4488, 0.8013, 0.816], ["O", 0.5325, 0.5403, 0.7553], ["Nb", 0.1425, 0.5328, 0.7995], ["O", 0.0019, 0.9921, 0.9642], ["O", 0.1205, 0.0342, 0.9149], ["N", 0.0008, 0.8095, 0.8012], ["O", 0.1482, 0.3048, 0.9636], ["O", 0.3786, 0.3572, 0.8076], ["O", 0.1994, 0.3708, 0.8565], ["O", 0.6573, 0.6592, 0.6987], ["O", 0.8454, 0.1749, 0.6469], ["Zr", 0.7544, 0.2606, 0.6791], ["O", 0.0031, 0.494, 0.961], ["O", 0.6593, 0.8456, 0.6475], ["N", 0.0429, 0.1261, 0.7528], ["O", 0.4495, 0.7524, 0.7177], ["O", 0.9673, 0.658, 0.921], ["Zr", 0.176, 0.2192, 0.821], ["Nb", 0.9826, 0.4655, 0.9183], ["O", 0.5452, 0.7313, 0.9095], ["Nb", 0.3345, 0.5125, 0.8789], ["Nb", 0.6801, 0.1333, 0.9366], ["O", 0.5835, 0.9034, 0.8473], ["N", 0.963, 0.4953, 0.8167], ["O", 0.1024, 0.6583, 0.7717], ["Nb", 0.0384, 0.848, 0.9368], ["O", 0.3236, 0.4394, 0.7117], ["Zr", 0.4842, 0.3319, 0.9322], ["O", 0.3466, 0.1963, 0.963], ["O", 0.8768, 0.9863, 0.6988], ["O", 0.0636, 0.3518, 0.9116], ["O", 0.6692, 0.316, 0.6459], ["Zr", 0.8036, 0.7986, 0.6724], ["Zr", 0.986, 0.9232, 0.7335], ["O", 0.1718, 0.9306, 0.7459], ["O", 0.6521, 0.815, 0.9647], ["O", 0.3346, 0.683, 0.9634], ["Zr", 0.5031, 0.8641, 0.6748], ["O", 0.5708, 0.9867, 0.9058], ["Nb", 0.1756, 0.7206, 0.8698], ["Nb", 0.3739, 0.3353, 0.6776], ["O", 0.9703, 0.8, 0.6952], ["N", 0.9523, 0.2986, 0.7088], ["Nb", 0.9933, 0.1406, 0.6696], ["O", 0.6669, 0.8004, 0.8016], ["Nb", 0.966, 0.4824, 0.7276], ["O", 0.9556, 0.0417, 0.8217], ["O", 0.2357, 0.0769, 0.7997], ["O", 0.838, 0.0699, 0.906], ["Zr", 0.6886, 0.8965, 0.8838], ["Zr", 0.0163, 0.1598, 0.9335], ["Nb", 0.3923, 0.5964, 0.7419], ["O", 0.6671, 0.5297, 0.9108], ["Zr", 0.6983, 0.5384, 0.7276], ["N", 0.8182, 0.4688, 0.7566], ["Nb", 0.1101, 0.2844, 0.7298], ["N", 0.2532, 0.6355, 0.897], ["O", 0.1556, 0.8411, 0.9666], ["N", 0.8312, 0.4758, 0.6991], ["O", 0.3372, 0.1883, 0.6481], ["O", 0.1542, 0.3119, 0.6473], ["O", 0.1074, 0.346, 0.8011], ["N", 0.5144, 0.0009, 0.9606], ["O", 0.4914, 0.9924, 0.6448], ["O", 0.1714, 0.4753, 0.7503], ["Nb", 0.8993, 0.5903, 0.7919], ["O", 0.6444, 0.3026, 0.9612], ["O", 0.7844, 0.7871, 0.8586], ["O", 0.2238, 0.1396, 0.8586], ["O", 0.4745, 0.5998, 0.8476], ["O", 0.8338, 0.7356, 0.749], ["O", 0.5287, 0.5092, 0.9635], ["O", 0.7915, 0.3279, 0.9141], ["O", 0.1635, 0.1872, 0.6961], ["O", 0.9913, 0.5028, 0.6466], ["O", 0.0509, 0.8176, 0.8721], ["O", 0.3153, 0.9265, 0.858], ["Nb", 0.8471, 0.8464, 0.8181], ["Zr", 0.8491, 0.6536, 0.8825], ["N", 0.8365, 0.1539, 0.9609], ["O", 0.6264, 0.0653, 0.6941], ["O", 0.8456, 0.6663, 0.6456], ["O", 0.5139, 0.3467, 0.7015], ["Zr", 0.5297, 0.5535, 0.8046], ["Nb", 0.0276, 0.6733, 0.6718], ["Nb", 0.6865, 0.6851, 0.9405], ["O", 0.3731, 0.4066, 0.9071], ["O", 0.3915, 0.914, 0.7946], ["O", 0.2378, 0.8637, 0.913], ["N", 0.8417, 0.7029, 0.9636], ["Nb", 0.2677, 0.0363, 0.8841], ["O", 0.4413, 0.1734, 0.9028], ["O", 0.4796, 0.4815, 0.6484], ["O", 0.7357, 0.5898, 0.8143], ["Zr", 0.4003, 0.8148, 0.9287], ["O", 0.9724, 0.5467, 0.8758], ["O", 0.1172, 0.6472, 0.7066], ["N", 0.9809, 0.9985, 0.6454], ["N", 0.158, 0.8137, 0.648], ["O", 0.8428, 0.8107, 0.9129], ["O", 0.3595, 0.6938, 0.648]]}, "definitions": "The barrier for holes is the channel's valence edge less the insulator's, and that for electrons is the insulator's conduction edge less the channel's. By our own rule, the glass's valence edge passes over one filled level for every 20 anions, which in oxides usually puts it 0.2 to 0.7 eV under the highest, and with nitrogen can put it further. Its conduction edge passes over up to as many empty levels that are spread over fewer than ten atoms.", "run_times": ["r²SCAN and HSE06 on the channel's crystal (8 atoms): 8 s on 16 vCPUs (Intel Xeon).", "melt, quench and vibrations of the glass with PET-MAD, 6 runs (102 atoms): 4,141 to 4,294 s each on 4 vCPUs (AMD EPYC).", "r²SCAN relaxation of the glass in the DFT code, 6 runs (102 atoms): 240 to 1,020 s each on 16 vCPUs (Intel Xeon).", "levels of the glass in the DFT code, once with HSE06 and twice with dielectric-dependent PBE0, 6 runs (102 atoms): 253 to 1,214 s each on 16 vCPUs (AMD EPYC, Intel Xeon).", "melt and quench of the insulator on the channel with PET-MAD, 10 runs (272 atoms): 1,066 to 2,393 s each on 16 vCPUs (AMD EPYC, Intel Xeon).", "r²SCAN relaxation of the stack in the DFT code, 10 runs (368 atoms): 177 to 637 s each on 16 vCPUs (AMD EPYC, Intel Xeon)."]}